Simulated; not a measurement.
{"formula": "La7NiPt4", "space_group": "Cm", "property": "relaxed structure and formation energy", "method": {"name": "r²SCAN", "program": "our DFT code", "known_error": "On alloys and other crystals with few anions or none in our tests, it missed measured formation enthalpies by 0.05 eV per atom and volumes by 1.5% on average. Its competing phases and elements may have used any of our builds. Put on one zero, their energies agreed within 0.13 meV per atom in nine of ten, but about one magnetic run in fifty ended in another state."}, "notes": ["A learned potential took the relaxation's first steps, and DFT finished it. No distortion of lower symmetry was looked for, except any that an order of spins or orbitals brings, so the crystal may be unstable against one.", "The values with spin–orbit coupling rest on a further run, with no atom moved. All the others leave it out. In our tests on six compounds, our DFT code and VASP differed by 0.01 eV per atom on average in the coupling's effect on the formation energy.", "The hull is built from a list of measured and predicted phases of these elements, in the same method. Most of those were relaxed by a learned potential and then loosely by DFT, which in a few left the potential's cell as it was.", "In our tests the cohesive energies of 22 transition metals missed by 0.4 eV per atom on average, and a compound carries its elements' errors in proportion.", "The states at the Fermi level are averaged over about 0.1 eV.", "A label such as La1 counts that element's sites, in the structure's order.", "The formation energy is relative to double hcp La, ferromagnetic fcc Ni and fcc Pt.", "Our list of phases has no other structure of this formula, so none was compared."], "values": {"formation_energy_eV_per_atom": -0.897, "energy_above_hull_meV_per_atom": 33, "cohesive_energy_eV_per_atom": 5.47, "band_gap_eV": 0.0, "states_at_fermi_level_per_eV_per_atom": 0.8, "unenhanced_sommerfeld_coefficient_mJ_per_K2_per_mol_of_atoms": 1.89, "density_g_per_cm3": 8.6, "volume_Å3_per_atom": 29.13, "magnetic_order": "none", "formation_energy_with_spin_orbit_eV_per_atom": -0.873, "band_gap_with_spin_orbit_eV": 0.0, "states_at_fermi_level_with_spin_orbit_per_eV_per_atom": 0.79, "dimensions_of_bonding": 3, "is_polar": true, "nearest_neighbours_Å": {"La–Ni": 2.82, "La–Pt": 2.93}, "neighbours": {"La1": "3 Pt (2 at 2.94 and 1 at 2.96 Å), 1 Ni at 2.99 Å and 5 La (1 at 3.93, 2 at 3.97 and 2 at 3.98 Å)", "La2": "4 Pt (2 at 2.93, 1 at 2.96 and 1 at 3.00 Å) and 8 La at 3.90 to 4.21 Å", "La3": "1 Ni at 2.94 Å, 4 Pt (2 at 2.95 and 2 at 3.33 Å) and 8 La at 3.80 to 4.11 Å", "La4 and La6": "5 Pt at 2.94 to 3.18 Å and 5 La at 3.78 to 3.98 Å", "La5": "2 Ni at 2.82 Å, 2 Pt at 2.95 Å and 10 La at 3.95 to 4.23 Å", "La7": "2 Ni at 2.88 Å, 3 Pt (1 at 2.97 and 2 at 3.32 Å) and 7 La at 3.78 to 4.10 Å", "Ni": "6 La at 2.82 to 2.99 Å [octahedron, angles 86 to 96°]", "Pt1 and Pt4": "6 La at 2.94 to 3.00 Å [octahedron, angles 85 to 95°]", "Pt2 and Pt3": "7 La at 2.93 to 3.33 Å"}, "lowest_mixture_of_other_formulas": [{"formula": "La4Pt3", "space_group": "R-3c", "share_of_atoms": 0.648, "formation_energy_eV_per_atom": -1.126, "structure_is_from": "Alexandria"}, {"formula": "La7Pt3", "space_group": "P6_3mc", "share_of_atoms": 0.185, "formation_energy_eV_per_atom": -0.844, "structure_is_from": "the Materials Project"}, {"formula": "LaNi", "space_group": "Cmcm", "share_of_atoms": 0.167, "formation_energy_eV_per_atom": -0.264, "structure_is_from": "the Materials Project"}], "energy_above_that_mixture_meV_per_atom": 33}, "structure": {"cell": {"a": 13.888, "b": 4.101, "c": 12.648, "beta": 103.98}, "sites": [["La", "2a", 0, 0, 0], ["La", "2a", 0.0846, 0, 0.5632], ["La", "2a", 0.3036, 0, 0.4195], ["La", "2a", 0.3863, 0, 0.7288], ["La", "2a", 0.5492, 0, 0.2767], ["La", "2a", 0.6973, 0, 0.8343], ["La", "2a", 0.7777, 0, 0.1417], ["Ni", "2a", 0.1589, 0, 0.2069], ["Pt", "2a", 0.0419, 0, 0.7815], ["Pt", "2a", 0.344, 0, 0.9648], ["Pt", "2a", 0.7396, 0, 0.5986], ["Pt", "2a", 0.9289, 0, 0.3523]], "relaxed_in": "r²SCAN", "before_relaxation": {"source": "a calculated one from the Alexandria database", "space_group": "Cm", "cell": {"a": 13.92, "b": 4.124, "c": 12.625, "beta": 103.87}, "sites": [["La", "2a", 0, 0, 0], ["La", "2a", 0.0801, 0, 0.5611], ["La", "2a", 0.2979, 0, 0.4184], ["La", "2a", 0.3851, 0, 0.7286], ["La", "2a", 0.5437, 0, 0.2752], ["La", "2a", 0.6952, 0, 0.8317], ["La", "2a", 0.776, 0, 0.1385], ["Ni", "2a", 0.1562, 0, 0.2049], ["Pt", "2a", 0.0401, 0, 0.7806], ["Pt", "2a", 0.342, 0, 0.9646], ["Pt", "2a", 0.7372, 0, 0.5967], ["Pt", "2a", 0.9235, 0, 0.3509]]}}, "notes_on_the_results": {"notes": ["The relaxed crystal is itself among the listed phases, one from Alexandria.", "No lower state came from starting with parallel or opposed spins."]}, "run_times": {"relaxation_and_ground_state": ["The learned potential PET-OMat, first guess at the structure, which DFT may not use (12 atoms): 10 s on 4 vCPUs (AMD EPYC).", "Our DFT code, r²SCAN single point, 2 runs (12 atoms): 35 s (108 k-points, light settings) and 60 s (36 k-points, spin-polarised) on 4 vCPUs (AMD EPYC).", "Our DFT code, r²SCAN single point, 13 runs (12 atoms): from 21 s (240 k-points) to 43 s (108 k-points, spin-polarised, light settings) on 16 vCPUs (AMD EPYC), summing to 6.2 min.", "Our DFT code, r²SCAN relaxation (12 atoms, 120 k-points, 5 steps): 35 s on 16 vCPUs (AMD EPYC).", "Our DFT code, r²SCAN single point with band energies (12 atoms, 150 k-points, bands at 180 k-points): 60 s on 16 vCPUs (AMD EPYC).", "Our DFT code, r²SCAN single point with density of states (12 atoms, 80 k-points, 640-point k-mesh for the density of states): 39 s on 16 vCPUs (AMD EPYC).", "Our DFT code, r²SCAN+SOC single point with density of states (12 atoms, 80 k-points, 640-point k-mesh for the density of states): 3.2 min on 16 vCPUs (AMD EPYC).", "Together these used 3.2 vCPU-hours."]}}